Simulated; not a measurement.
{"molecule": "RuO2Br", "what": "The cross section and rate for the ionisation of bromodioxoruthenium by electrons, with its polarisability, in the gas", "formula": "BrO2Ru", "about": "Each species is calculated as one molecule in vacuum, in its lowest form found. Molecules are chosen to fill series, and some have never been made.", "series": ["The ions of MO2Br, in the gas", "The ions of RuO2X, in the gas", "The ions of RuOₙBr, in the gas", "The ions of RuO2Brₙ, in the gas"], "method": {"structure": "The lowest form found of the neutral, a doublet, from starts that the learned potential OrbMol-v2 proposed. It was relaxed in ωB97X-D3(BJ), in PySCF.", "cross_section": "The binary-encounter-Bethe (BEB) model of Kim and Rudd (Phys. Rev. A 50, 3954), a formula with no fitted constant, on the binding and kinetic energies of Hartree–Fock orbitals from PySCF 2.15.1. Those are in def2-TZVP. The level with the largest share (69%) of the orbital that ωB97X-D3(BJ)'s ion lacks is moved to ωB97M-V's vertical ionisation energy, as is any that lies above that, and the others keep Hartree–Fock's energies, which are often too deep. The rates depend strongly on those levels, so they're rougher than the peak. It's the total over all the ions that a collision gives, but leaves out excitation followed by autoionisation. Orbitals of like energies are listed together. Atoms beyond Ne have that basis uncontracted, and SBKJC core potentials, after Huo and Kim (Chem. Phys. Lett. 319, 576). Ionisation from those cores is left out.", "on_G₀W₀'s_levels": "The same sum, on ωB97X-D3(BJ)'s orbitals in that basis, with their binding energies from PySCF's G₀W₀ (density-fitted, by analytic continuation), and with no level moved. Each estimates a band of the photoelectron spectrum, without spin–orbit coupling, though beyond about 20 eV a real band often breaks up into satellites. Levels that DFT puts deeper than 40 eV only keep DFT's energies, and are marked so. A level's make-up is Löwdin's, in the free atoms' orbitals. Each spin has levels of its own, which only roughly stand for the ion's multiplets.", "dipole_and_polarisability": "ωB97M-V without its VV10 term, in PySCF, with all electrons in x2c-TZVPPall and diffuse functions. The polarisability is the electronic part alone, from the dipole in small static fields."}, "checks_against_measurements": ["On 1 measured peak cross section of a transition metal's compound, BEB on Hartree–Fock's levels is off by 0.30 Å² (2.0%), but that is too few to judge. BEB on G₀W₀'s levels is off by 9.7%.", "The rates, and the cross sections away from the peak, aren't checked.", "On 23 measured first photoelectron bands of transition metals' compounds (mostly closed shells), G₀W₀ is off by a mean of 0.25 eV (2.6%) and at most 0.7 eV, which passes the limit of 5% that was set beforehand. Their deeper levels aren't checked.", "On 16 measured polarisabilities (of hydrides, halides, three metallocenes and OsO4), ωB97M-V is off by a mean of 0.31 Å³ (3.6%), which passes the limit of 6% that was set beforehand, as do its trends. It had no case like this one, so this counts as unchecked."], "doubts": ["Some of these results are doubtful; see the notes after them."], "vertical_ionisation_energy_eV": {"ωB97M-V": 10.41, "PBE0-D3(BJ)": 10.19, "r²SCAN-D4": 9.95, "B2GP-PLYP-D3(BJ)": 9.99, "CCSD(T)": 10.15}, "Hartree–Fock_orbitals_[binding_eV,kinetic_eV,electrons]": [[10.9, 25.0, 1], [11.0, 31.2, 1], [11.5, 20.0, 2], [11.7, 40.0, 1, "moved to the ionisation energy"], [12.4, 85.4, 1], [13.2, 25.8, 1], [13.6, 49.8, 1], [14.1, 65.6, 1], [14.4, 56.0, 1], [14.6, 62.3, 1], [15.0, 59.7, 1], [15.8, 69.0, 1], [16.4, 64.4, 1], [16.7, 62.7, 1], [17.9, 62.7, 1], [18.4, 63.3, 2], [19.2, 64.8, 1], [19.7, 66.9, 1], [21.0, 63.7, 1], [27.8, 14.4, 2], [33.2, 83.6, 1], [34.2, 79.9, 1], [37.2, 88.5, 1], [38.1, 85.3, 1], [62.8, 60.5, 2], [64.6, 59.3, 4], [91.3, 37.2, 2], [561.9, 794.5, 4]], "BEB_cross_section_Å²": {"12 eV": 0.258, "15 eV": 1.31, "20 eV": 3.41, "30 eV": 6.55, "50 eV": 9.28, "70 eV": 10.0, "100 eV": 10.0, "200 eV": 8.32, "500 eV": 5.1, "1000 eV": 3.15}, "its_peak": {"eV": 82, "Å²": 10.1}, "BEB_rate_coefficient_for_Maxwellian_electrons_m³_per_s": {"kT = 2 eV": {"value": 1.9e-16, "with_the_methods'_highest_and_lowest_ionisation_energies": [1.9e-16, 2e-16]}, "kT = 3 eV": {"value": 1.7e-15, "with_the_methods'_highest_and_lowest_ionisation_energies": [1.7e-15, 1.8e-15]}, "kT = 5 eV": {"value": 1.2e-14, "with_the_methods'_highest_and_lowest_ionisation_energies": [1.2e-14, 1.2e-14]}, "kT = 10 eV": {"value": 6.6e-14, "with_the_methods'_highest_and_lowest_ionisation_energies": [6.6e-14, 6.7e-14]}}, "on_G₀W₀'s_levels": {"G₀W₀_levels_[binding_eV,kinetic_eV,electrons,make-up]": [[10.4, 50.2, 1, "51% Br 4p, 28% Ru 4d"], [10.4, 56.6, 2, "48% Ru 4d, 25% O 2p"], [11.5, 23.8, 3, "86% Br 4p"], [12.4, 42.1, 1, "44% Br 4p, 44% O 2p"], [12.8, 40.8, 2, "52% Br 4p, 44% O 2p"], [12.8, 67.2, 2, "94% O 2p"], [13.5, 57.6, 1, "64% O 2p, 31% Ru 4d"], [14.5, 60.0, 3, "50% Ru 4d, 35% O 2p"], [15.4, 59.5, 1, "50% O 2p, 49% Ru 4d"], [15.8, 60.0, 1, "54% O 2p, 45% Ru 4d"], [16.3, 64.7, 3, "50% O 2p, 39% Ru 4d"], [16.6, 64.7, 1, "50% O 2p, 38% Ru 4d"], [24.6, 14.8, 2, "92% Br 4s"], [29.3, 87.0, 2, "87% O 2s"], [30.2, 83.3, 2, "80% O 2s"], [56.8, 60.9, 3, "99% Ru 4p", "DFT's"], [58.5, 59.8, 3, "96% Ru 4p", "DFT's"], [81.2, 37.6, 2, "96% Ru 4s", "DFT's"], [525.4, 793.9, 4, "100% O 1s", "DFT's"]], "BEB_cross_section_Å²": {"12 eV": 0.299, "15 eV": 1.59, "20 eV": 4.17, "30 eV": 7.7, "50 eV": 10.7, "70 eV": 11.5, "100 eV": 11.5, "200 eV": 9.47, "500 eV": 5.76, "1000 eV": 3.54}, "its_peak": {"eV": 81, "Å²": 11.6}, "BEB_rate_coefficient_for_Maxwellian_electrons_m³_per_s": {"kT = 2 eV": 2.3e-16, "kT = 3 eV": 2.1e-15, "kT = 5 eV": 1.5e-14, "kT = 10 eV": 7.8e-14}, "agreement": "Its first level, at 10.26 eV, is 2% below ωB97M-V's vertical ionisation energy without its spin–orbit shift. Its peak is 15% above that on Hartree–Fock's levels, and its rate at kT = 3 eV is 21% above theirs."}, "in_ωB97M-V": {"dipole_moment_D": 0.51, "mean_polarisability_Å³": 9.66}, "atoms_in_ωB97X-D3(BJ)_Å": "Ru 0.000 0.000 0.000; O 0.640 -1.076 -1.061; O -0.180 1.623 -0.157; Br -0.757 -0.902 2.004", "notes_on_the_results": {"doubts": ["Hartree–Fock settled in another electronic state than DFT's, so the sum on its levels is rougher than usual."]}, "run_times": ["ωB97X-D3(BJ) relaxations of a neutral species, with its vibrations, and its single points in four functionals and with spin–orbit coupling, and its ions at that structure, its Hartree–Fock orbitals and its dipole in small fields, in PySCF (4 atoms): 1,290 s on 4 vCPUs (AMD EPYC).", "ωB97X-D3(BJ) single points of a neutral and its cation, with the neutral's Hartree–Fock orbitals and G0W0 levels, in PySCF (4 atoms): 169 s on 4 vCPUs (Intel Xeon)."]}